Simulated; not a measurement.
{"formula": "Ti2Ta2Rh", "space_group": "I4/mmm", "property": "Bader charges", "method": {"name": "r²SCAN, with Bader's analysis of the density", "program": "our DFT code", "known_error": "In our tests on over 100 crystals, our DFT code's and VASP's mean charges of an element differed by 0.01 e in the median, and by about 0.3 e at most, in perchlorates, where our DFT code's match a calculation with all the electrons."}, "notes": ["A Bader charge is not an oxidation state: in a salt it's usually smaller, and in an alloy it also counts how the atoms share the space.", "Our own script averages the atoms' charges, and gives any maximum of the density on a bond between two like atoms of a non-metal or metalloid to those atoms.", "Electrons between the atoms, as in an electride, count as an atom's unless the density has a maximum there.", "The values leave out spin–orbit coupling."], "values": {"mean_charges_e": {"Ti": 1.16, "Ta": -0.39, "Rh": -1.55}, "mean_basin_volumes_Å3": {"Ti": 10.7, "Ta": 19.5, "Rh": 21.5}}, "structure": {"cell": {"a": 3.161, "c": 16.385}, "sites": [["Ti", "4e", 0, 0, 0.4058], ["Ta", "4e", 0, 0, 0.1984], ["Rh", "2a", 0, 0, 0]], "relaxed_in": "r²SCAN", "starting_structure": "a calculated one from the Alexandria database"}, "ground_state": {"method": "r²SCAN", "program": "our DFT code", "energy_above_hull_meV_per_atom": 53, "magnetic_order": "none"}, "run_times": {"this_property": ["Our DFT code, r²SCAN single point with Bader charges (5 atoms, 1,024 k-points): 19 s on 4 vCPUs (Intel Xeon)."]}}